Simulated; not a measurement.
{"material": "amorphous La₂Hf₂O₇", "defect": "N in place of O", "method": "These results are calculated by density functional theory, in the hybrid HSE06 unless a key names another functional. The film is modelled by 6 periodic cells, with no surface, which were chosen from 8 for a low energy and a wide gap. First the learned potential PET-MAD-S 1.6 quenched them from the melt at about 80 K/ps, with springs to keep hot anions from pairing. r²SCAN then aged each by keeping whichever of over 100 local disturbances lowered it, and r²SCAN+rVV10 relaxed it to zero stress. Plain r²SCAN then relaxed its atoms once more. Each site is a random O atom of a cell. The film only relaxes about the defect, and isn't melted or annealed with it, so an impurity that was there during growth may be bonded otherwise. Our plane-wave PAW DFT code relaxed each charge at fixed volume and spin, first in r²SCAN (500 eV) from distorted starts and from the neighbouring charges' structures, and then in HSE06 (450 eV) from the best of those, at Γ. Spin–orbit coupling and zero-point motion are left out. Charged cells have Kumagai and Oba's correction, and vertical levels that of Gake et al., both in our own code, with the film's dielectric constants from perturbation theory in r²SCAN, at Γ in one to three of its cells.", "known_error": "In our tests, mostly on vacancies, H and main-group guests in oxides and nitrides, a site's thermodynamic level in HSE06 moved by 0.05 eV in VASP at the same structures (root mean square), by 0.2 in a cell four times as large, and by 0.2 with 60% more starts, which moved a mean of six sites by 0.1. Most hardly moved, and a few by 1 eV or more. Those starts moved HSE06's vertical levels by 0.4 eV, and formation energies in both HSE06 and r²SCAN by 0.2, apart from two sites in Si₃N₄. Where we compared them, HSE06's gaps of such cells lay from about 1.5 eV under measured ones (SiO₂ and AlN) to about 1 over (Nb₂O₅), so whether a level near an edge is in a real film's gap isn't settled.", "check_against_measurements": "In HSE06, eleven vertical levels in amorphous oxides were 0.9 eV from measured absorption, photoemission and detrapping energies (root mean square), which misses our bar of 0.6, though an absorption also has the attraction that these leave out. The error in a change was 1.2 eV, against 2.1 for predicting none. HSE06's thermodynamic levels in two silicate glasses failed against redox potentials in melts: under 80% of pairs were in order, and changes were worse than predicting none. A melt compensates each charge and these cells don't, and the errors follow the defect's charge, by about 1 eV for each unit.", "definitions": "A level is the Fermi level at which two relaxed charges are equal in energy, whatever barrier lies between them. A vertical level keeps the atoms of its first charge, and has no attraction between electron and hole. Each method's edges are its own highest filled and lowest empty levels of the same cell with nothing added. They can be tail states, and they and the film's own traps can lie on the miscoordinated atoms that a fast quench leaves. U is the level at which a charge gains an electron less that at which it loses one. It is given only at sites where every carrier is on or beside the defect, so its mean needn't be the difference of the mean levels. A carrier counts as spread if under about half of it lies in a sphere of 15 atoms' volume. So small a cell can't hold a shallow, hydrogen-like state. A state with no unpaired electron is spin-restricted. Each method has its own state of each charge, which is the lowest that it found, except that one with a spread carrier has to be 0.7 eV lower to count, and one with a carrier trapped elsewhere 0.5 eV. Charges that weren't tried can be lower, as the film itself can trap further carriers. A bond is any contact within 0.45 Å of the covalent radii's sum that no third atom bridges at over 80°. Formation energies have the Fermi level at the method's own valence edge, and exchange atoms with N₂ molecules and O₂ molecules. They leave out what the glass itself gained, where undoing the defect shows a gain. An atom's spin or share is that in its Voronoi cell.", "charges_tried": ["+1", "0", "−1"], "site": "6 of 6", "place_angstrom": [6.18, 2.34, 0.9], "bonds_of_the_O_that_was_there_in_r2scan": "Hf at 2.09, Hf at 2.22, Hf at 2.29, La at 2.75 Å", "the_host_cells_atoms_by_number_of_bonds_in_r2scan": {"Hf": {"5": 4, "6": 14, "7": 2}, "La": {"6": 4, "7": 9, "8": 5, "9": 2}, "O": {"2": 1, "3": 21, "4": 42, "5": 6}}, "structure_before_relaxing_made_from_the_r2scan_host": {"lattice_angstrom": [[11.973, 0.012, -0.016], [0.012, 11.508, 0.212], [-0.016, 0.212, 11.864]], "positions_angstrom": {"Hf1": [10.9, 8.78, 0.99], "Hf2": [3.92, 0.86, 1.84], "Hf3": [9.45, 5.46, 1.8], "Hf4": [9.27, 10.2, 3.89], "Hf5": [8.65, 1.18, 5.83], "Hf6": [4.25, 6.59, 11.87], "Hf7": [7.17, 8.14, 1.82], "Hf8": [6.09, 4.37, 1.38], "Hf9": [9.15, 7.22, 5.05], "Hf10": [11.03, 8.84, 9.64], "Hf11": [0.16, 7.12, 3.67], "Hf12": [0.61, 10.91, 2.6], "Hf13": [4.72, 2.57, 11.09], "Hf14": [8.32, 10.14, 11.08], "Hf15": [2.32, 0.95, 8.49], "Hf16": [7.51, 0.7, 1.78], "Hf17": [5.43, 7.11, 8.13], "Hf18": [0.5, 5.85, 0.44], "Hf19": [10.63, 4.83, 9.7], "Hf20": [2.55, 6.43, 5.72], "La21": [7.87, 6.75, 10.68], "La22": [3.52, 3.91, 7.59], "La23": [8.17, 9.4, 7.57], "La24": [10.73, 2.1, 3.0], "La25": [4.81, 10.02, 10.86], "La26": [6.11, 0.85, 8.06], "La27": [2.03, 1.14, 5.18], "La28": [2.38, 4.13, 2.82], "La29": [5.77, 9.95, 4.69], "La30": [3.11, 8.36, 2.64], "La31": [7.88, 4.62, 7.47], "La32": [3.19, 9.53, 7.08], "La33": [0.95, 2.59, 11.42], "La34": [10.92, 1.36, 8.3], "La35": [1.48, 6.65, 9.14], "La36": [11.65, 9.63, 6.37], "La37": [8.36, 2.73, 11.12], "La38": [5.54, 2.18, 4.71], "La39": [11.76, 4.17, 5.85], "La40": [5.72, 6.07, 4.36], "O41": [1.28, 5.56, 4.44], "O42": [7.33, 2.75, 6.08], "O43": [3.36, 7.13, 7.6], "O44": [3.71, 10.76, 5.29], "O45": [0.57, 4.78, 10.4], "O46": [0.65, 4.05, 1.26], "O47": [6.18, 4.0, 3.33], "O48": [9.81, 8.0, 6.74], "O49": [10.39, 4.13, 7.82], "O50": [10.37, 5.54, 11.78], "O51": [1.6, 6.52, 2.13], "O52": [5.59, 8.24, 2.98], "O53": [10.62, 2.73, 10.26], "O54": [3.95, 7.62, 4.88], "O55": [0.37, 1.1, 1.44], "O56": [0.27, 11.3, 4.45], "O57": [4.21, 1.91, 6.73], "O58": [7.97, 4.56, 0.73], "O59": [7.68, 6.02, 5.65], "O60": [5.67, 0.47, 2.84], "O61": [3.89, 11.07, 8.88], "O62": [7.95, 8.91, 4.85], "O63": [5.5, 5.18, 7.59], "O64": [4.57, 0.56, 11.78], "O65": [6.98, 10.54, 9.57], "O66": [6.76, 0.09, 5.89], "O67": [8.96, 8.67, 9.75], "O68": [10.04, 4.19, 3.05], "O69": [8.24, 6.74, 2.93], "O70": [0.88, 0.83, 9.75], "O71": [9.0, 8.17, 0.66], "O72": [8.63, 1.03, 7.84], "O73": [10.56, 8.61, 4.11], "O74": [3.9, 8.3, 0.52], "O75": [3.51, 2.04, 3.46], "O76": [5.0, 4.6, 11.41], "O77": [1.57, 5.28, 7.17], "O78": [6.25, 2.41, 9.78], "O79": [0.03, 8.04, 11.41], "O80": [7.87, 0.39, 11.73], "O81": [1.45, 2.37, 7.29], "O82": [3.27, 2.47, 9.64], "O83": [7.38, 6.99, 8.41], "O84": [0.79, 8.71, 8.48], "O85": [0.81, 2.84, 4.17], "O86": [2.38, 6.3, 11.37], "O87": [0.66, 8.92, 2.25], "O88": [4.34, 5.53, 1.93], "O89": [7.73, 10.12, 2.48], "O90": [8.55, 4.74, 9.77], "O91": [3.21, 2.45, 0.76], "O92": [10.98, 6.78, 9.23], "O93": [10.46, 10.18, 11.24], "O94": [8.55, 0.73, 3.67], "O95": [9.59, 10.79, 5.82], "O96": [1.53, 11.2, 7.26], "O97": [5.04, 7.38, 10.07], "O98": [10.53, 10.5, 2.21], "O99": [6.37, 6.52, 0.77], "O100": [2.69, 10.86, 2.4], "O101": [8.95, 1.99, 1.43], "O102": [11.03, 6.82, 1.89], "O103": [10.78, 6.1, 4.76], "O104": [10.59, 10.38, 8.38], "O105": [5.63, 8.85, 7.11], "O106": [10.41, 2.08, 5.74], "O107": [6.72, 9.26, 11.9], "O108": [1.3, 8.08, 5.16], "O109": [3.8, 4.85, 5.26], "N110": [6.18, 2.34, 0.9]}}, "gap_in_hse06_ev": 5.37, "gap_in_r2scan_ev": 4.3, "levels": [{"charges": "+1/0", "above_valence_edge_in_hse06_ev": 2.51, "below_conduction_edge_in_hse06_ev": 2.85, "above_valence_edge_in_r2scan_ev": 1.54}, {"charges": "0/−1", "above_valence_edge_in_hse06_ev": 1.4, "below_conduction_edge_in_hse06_ev": 3.97, "above_valence_edge_in_r2scan_ev": 0.75}, {"charges": "+1/−1", "above_valence_edge_in_hse06_ev": 1.96, "below_conduction_edge_in_hse06_ev": 3.41, "above_valence_edge_in_r2scan_ev": 1.14}], "vertical_levels": [{"from_charge": "0", "to_charge": "+1", "above_valence_edge_in_hse06_ev": -0.05, "below_conduction_edge_in_hse06_ev": 5.41, "notes_on_hse06": ["Here it lies within the valence band."]}, {"from_charge": "0", "to_charge": "−1", "above_valence_edge_in_hse06_ev": 2.66, "below_conduction_edge_in_hse06_ev": 2.7}, {"from_charge": "−1", "to_charge": "0", "above_valence_edge_in_hse06_ev": 0.23, "below_conduction_edge_in_hse06_ev": 5.13}], "u_by_charge_in_hse06_ev": {"0": -1.12}, "states_in_hse06": [{"charge": "+1", "unpaired_electrons": 0, "carriers": "on or beside the defect", "lowest_of_the_charges_tried_at_fermi_levels": "below 1.96 eV", "formation_energy_in_hse06_ev": 2.84, "formation_energy_in_r2scan_ev": 3.72, "correction_included_in_hse06_ev": 0.08, "bonds_of_the_added_N": "O at 1.47, Hf at 2.20, Hf at 2.26, La at 2.69, Hf at 2.75 Å", "new_bonds_between_anions": ["O101–N110 at 1.47 Å"], "unpaired_electrons_tried_in_either_method": [0, 2], "starts": {"HSE06": 1, "r²SCAN": 14}, "largest_force_ev_per_angstrom": 0.021, "relaxed_positions_of_atoms_that_moved_over_0.15_angstrom": {"Hf16": [7.36, 0.43, 1.85], "La24": [10.96, 2.11, 3.2], "La37": [8.19, 2.81, 11.16], "La38": [5.64, 2.17, 4.56], "O47": [5.98, 4.16, 3.36], "O49": [10.47, 4.01, 7.88], "O53": [10.48, 2.71, 10.36], "O57": [4.37, 1.97, 6.54], "O58": [7.91, 4.7, 0.6], "O60": [5.58, 0.23, 2.81], "O68": [9.78, 3.86, 2.67], "O80": [8.21, 0.49, 11.91], "O81": [1.59, 2.39, 7.23], "O82": [3.38, 2.49, 9.51], "O89": [7.72, 9.99, 2.62], "O94": [8.65, 0.73, 3.45], "O101": [7.32, 2.48, 1.75], "O103": [10.72, 5.94, 4.61], "O107": [6.73, 9.52, 12.04]}}, {"charge": "0", "unpaired_electrons": 1, "carriers": "on or beside the defect", "formation_energy_in_hse06_ev": 5.36, "formation_energy_in_r2scan_ev": 5.26, "bonds_of_the_added_N": "Hf at 2.18, Hf at 2.25, Hf at 2.30, La at 2.78, Hf at 2.89 Å", "atoms_with_most_spin": [{"atom": "N110", "spin": 0.79}], "unpaired_electrons_tried_in_either_method": [1], "starts": {"HSE06": 1, "r²SCAN": 12}, "largest_force_ev_per_angstrom": 0.029}, {"charge": "−1", "unpaired_electrons": 0, "lowest_of_the_charges_tried_at_fermi_levels": "above 1.96 eV", "formation_energy_in_hse06_ev": 6.76, "formation_energy_in_r2scan_ev": 6.01, "correction_included_in_hse06_ev": 0.08, "bonds_of_the_added_N": "Hf at 2.08, Hf at 2.19, Hf at 2.22, Hf at 2.50, La at 2.91 Å", "unpaired_electrons_tried_in_either_method": [0], "starts": {"HSE06": 1, "r²SCAN": 7}, "largest_force_ev_per_angstrom": 0.039, "relaxed_positions_of_atoms_that_moved_over_0.15_angstrom": {"O60": [5.67, 0.35, 2.93], "O64": [4.47, 0.51, 11.69], "N110": [6.04, 2.23, 1.01]}}]}